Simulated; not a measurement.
{"formula": "K2ReBr6", "space_group": "C2/m", "property": "relaxed structure and formation energy", "method": {"name": "r²SCAN+rVV10", "program": "our DFT code"}, "notes": ["The values with spin–orbit coupling rest on a further run, with no atom moved and the spins started along c. All the others leave it out. In our tests on six compounds, our DFT code and VASP differed by 0.01 eV per atom on average in the coupling's effect on the formation energy.", "The hull is built from a list of measured and predicted phases of these elements, in the same method. Most of those were relaxed by a learned potential and then loosely by DFT, which in a few left the potential's cell as it was.", "In our tests the cohesive energies of 22 transition metals missed by 0.4 eV per atom on average, and a compound carries its elements' errors in proportion.", "A label such as Br1 counts that element's sites, in the structure's order.", "The formation energy is relative to bcc K, hcp Re and solid Br₂.", "Its gap is called direct or indirect in the zone of the magnetic cell, which is twice as large as the crystal's primitive cell and folds its bands.", "Without a U, the gap in r²SCAN+rVV10 of a compound with moments on an open d shell can be several times too narrow.", "With spin–orbit coupling a gap in r²SCAN+rVV10 is usually too narrow, so it needn't be nearer the real one than the gap without.", "The magnetic orders were compared without spin–orbit coupling, which is strong on Re, and can change which is lowest.", "r²SCAN+rVV10 can choose the wrong magnetic order, or give one to a crystal that really has none."], "structure": {"cell": {"a": 12.493, "b": 7.272, "c": 7.436, "beta": 126.03}, "sites": [["K", "4i", 0.2483, 0, 0.7467], ["Re", "2a", 0, 0, 0], ["Br", "4i", 0.2455, 0, 0.2988], ["Br", "8j", 0.0291, 0.2435, 0.7913]], "relaxed_in": "r²SCAN+rVV10", "before_relaxation": {"source": "a calculated one from the Open Quantum Materials Database", "space_group": "C2/m", "cell": {"a": 12.937, "b": 7.479, "c": 7.611, "beta": 125.38}, "sites": [["K", "4i", 0.2501, 0, 0.7556], ["Re", "2a", 0, 0, 0], ["Br", "4i", 0.2357, 0, 0.2957], ["Br", "8j", 0.0322, 0.2387, 0.7997]]}}, "values": {"formation_energy_eV_per_atom": -1.178, "energy_above_hull_meV_per_atom": 0, "cohesive_energy_eV_per_atom": 3.26, "band_gap_eV": 1.66, "gap_is_direct": false, "least_direct_gap_eV": 1.81, "density_g_per_cm3": 4.52, "volume_Å3_per_atom": 30.35, "magnetic_order": "antiferromagnetic", "kind_of_order_is_decided_in_this_method": true, "net_moment_μB_per_formula_unit": 0.0, "formation_energy_with_spin_orbit_eV_per_atom": -1.167, "band_gap_with_spin_orbit_eV": 1.49, "dimensions_of_bonding": 3, "is_polar": false, "nearest_neighbours_Å": {"Re–Br": 2.52, "K–Br": 3.31}, "neighbours": {"K": "11 Br at 3.31 to 3.85 Å [1 more Br at 4.13 Å]", "Re": "6 Br at 2.52 Å [ReBr₆ octahedron]", "Br1": "1 Re at 2.52 Å and 3 K (1 at 3.31 and 2 at 3.66 Å)", "Br2": "1 Re at 2.52 Å and 4 K at 3.43 to 3.85 Å"}, "lowest_mixture_of_other_formulas": [{"formula": "KReBr6", "space_group": "C2/c", "share_of_atoms": 0.444, "formation_energy_eV_per_atom": -0.779, "structure_is_from": "Alexandria"}, {"formula": "KBr", "space_group": "Fm-3m", "share_of_atoms": 0.296, "formation_energy_eV_per_atom": -1.979, "structure_is_from": "the Materials Project"}, {"formula": "KRe3Br10", "space_group": "C2/m", "share_of_atoms": 0.259, "formation_energy_eV_per_atom": -0.664, "structure_is_by_analogy": true}], "energy_above_that_mixture_meV_per_atom": -73}, "measured": ["Measured on K2ReBr6 (J1_1 type, Fm-3m): density 4.4 g/cm³ (X-ray density).", "Measured on K2ReBr6 (Fm-3m): formation enthalpy -1036 kJ/mol, or -1.193 eV/atom (solution thermochemistry).", "Measured on K2ReBr6 (Fm-3m): formation enthalpy -1036 kJ/mol (solution thermochemistry).", "Measured on K2ReBr6 (Fm-3m): volume 31.65 Å³/atom (diffraction)."], "notes_on_the_results": {"notes": ["DFT reaches this structure both by itself and after a learned potential has taken the relaxation's first steps. No distortion of lower symmetry was looked for, except any that an order of spins or orbitals brings, so the crystal may be unstable against one.", "Another structure of this formula, a measured one (COD 4124686) in space group Fm-3m, lies 4 meV per atom above the crystal, which counts as a tie, and has nearly the same volume."], "on_the_method": {"known_error": "On compounds with a large volume per atom in our tests, it missed measured formation enthalpies by 0.06 eV per atom and volumes by 1.7% on average. Its competing phases and elements may have used any of our builds. Put on one zero, their energies agreed within 0.13 meV per atom in nine of ten, but about one magnetic run in fifty ended in another state."}}, "run_times": {"relaxation_and_ground_state": ["The learned potential PET-MAD, first guess at the structure, which DFT may not use (9 atoms): 12 s on 4 vCPUs (AMD EPYC).", "Our DFT code, r²SCAN+rVV10 single point, 12 runs: from 9 s (9 atoms, 24 k-points, spin-polarised, light settings) to 24 s (18 atoms, 15 k-points, spin-polarised, light settings) on 4 vCPUs (Intel Xeon), summing to 3.4 min.", "Our DFT code, r²SCAN+rVV10 single point, 5 runs (spin-polarised): from 5 s (18 atoms, 16 k-points, light settings) to 16 s (18 atoms, 72 k-points) on 16 vCPUs (Intel Xeon), summing to 50 s.", "Our DFT code, r²SCAN+rVV10 relaxation, 2 runs (9 atoms, spin-polarised): 6 s (24 k-points, 5 steps) and 13 s (45 k-points, 7 steps) on 16 vCPUs (Intel Xeon).", "Our DFT code, r²SCAN+rVV10 single point with band energies, 4 runs (18 atoms, spin-polarised): from 11 s (12 k-points, bands at 14 k-points) to 32 s (72 k-points, bands at 55 k-points) on 16 vCPUs (Intel Xeon), summing to 88 s.", "Our DFT code, r²SCAN+rVV10+SOC single point with band energies, 2 runs (18 atoms, 12 k-points): 30 s (bands at 14 k-points) and 52 s (with a search for the band edges over many further k-points) on 16 vCPUs (Intel Xeon).", "Together these used 78 vCPU-minutes."]}}